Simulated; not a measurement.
{"formula": "SrAuSi3", "space_group": "I4mm", "property": "relaxed structure and ground state", "method": {"name": "RPBE", "program": "dft", "in_general": "The crystal is relaxed with density functional theory in a plane-wave PAW code, using RPBE, a GGA functional, with spin. DFT starts from a learned potential's guess (PET-MAD or PET-OMat) where that lies near the starting structure, and from the starting structure too where the guess goes far. A few collinear magnetic orders are tried wherever a moment survives, and the relaxation keeps the starting symmetry unless such an order lowers it. All this is at 0 K, for perfectly ordered crystals, without zero-point energy, spin–orbit coupling, a Hubbard U or long-range dispersion forces."}, "values": {"volume_Å3_per_atom": 20.22, "density_g_per_cm3": 6.06, "formation_energy_eV_per_atom": -0.325, "band_gap_eV": 0.0, "magnetic_order": "none"}, "structure": {"cell": {"a": 4.483, "c": 10.065}, "sites": [["Sr", "2a", 0, 0, 0], ["Au", "2a", 0, 0, 0.3681], ["Si", "2a", 0, 0, 0.6232], ["Si", "4b", 0, 0.5, 0.2438]], "relaxed_in": "RPBE", "starting_structure": "a calculated one from the Materials Project", "before_relaxation": {"space_group": "I4mm", "cell": {"a": 4.428, "c": 9.91}, "sites": [["Sr", "2a", 0, 0, 0], ["Au", "2a", 0, 0, 0.3658], ["Si", "2a", 0, 0, 0.6205], ["Si", "4b", 0, 0.5, 0.2432]]}}, "notes_on_the_results": {"notes": ["Relaxed SrAuSi₃: space group I4mm, 5 atoms in the primitive cell, 20.22 Å³ per atom, 6.06 g/cm³", "Neighbours: Sr has 12 Si (4 at 3.32, 4 at 3.40 and 4 at 3.42 Å) and 4 Au at 3.44 Å [1 more Si at 3.79 Å]. Au has 5 Si at 2.57 Å and 4 Sr at 3.44 Å. Si1 has 4 Si at 2.55 Å, 1 Au at 2.57 Å and 4 Sr at 3.40 Å [1 more Sr at 3.79 Å]. Si2 has 2 Si at 2.55 Å, 2 Au at 2.57 Å and 4 Sr (2 at 3.32 and 2 at 3.42 Å) [4 more Si at 3.17 Å].", "Formation energy: −0.325 eV per atom, from fcc Sr (space group Fm-3m, ferromagnetic in RPBE, unlike the real metal), fcc Au (space group Fm-3m) and Si (space group Fd-3m).", "Magnetism: no moments survive from a start with parallel spins.", "Band gap (RPBE): none, so it is a metal. The density of states at the Fermi level, averaged over about 0.1 eV, is 0.28 per eV per atom."]}, "run_times": {"this_calculation": ["RPBE single point, 4 runs (5 atoms): from 6 s (5×5×5 k-mesh, spin-polarised) to 8 s (400 k-points, spin-polarised, light settings) on 4 vCPUs (AMD EPYC), summing to 27 s.", "RPBE relaxation (5 atoms, 400 k-points, 5 steps): 9 s on 4 vCPUs (AMD EPYC).", "RPBE single point with band energies (5 atoms, 432 k-points, bands at 199 k-points): 15 s on 4 vCPUs (AMD EPYC).", "Together these used 3.4 vCPU-minutes."]}}